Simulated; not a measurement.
{"formula": "SrGa2Se4", "space_group": "Cccm", "property": "quasiparticle band gap", "method": {"name": "G₀W₀ from r²SCAN, without phonons or spin–orbit coupling, but for the values that name the coupling", "program": "dft", "known_error": "In our tests on 44 semiconductors without heavy atoms, none an oxide, G₀W₀ from r²SCAN missed the measured band gap by 0.15 eV on average, and was more often too wide."}, "notes": ["For the gap with spin–orbit coupling, each band edge is moved as the coupling moves it in r²SCAN.", "Excitons absorb light below this gap: by some tens of meV in a covalent semiconductor, by up to several tenths of an eV in an oxide, and by 1 to 4 eV where molecular ions or separate groups, such as NO₂⁻ or VO₄³⁻, hold them.", "The DFT code gives the quasiparticle levels, and our own scripts extrapolate them in plane waves and k-points and interpolate them onto a denser mesh of k-points.", "Coordinates of k are in the reciprocal axes of the conventional cell."], "caution": "The crystal's structure or ground state is in some doubt; see the notes after the results.", "values": {"band_gap_eV": 3.34, "gap_type": "indirect", "valence_top_at": "zone-boundary point k = (0, 0, 0.5)", "conduction_bottom_at": "zone-boundary point k = (0, 1, 0)", "least_direct_gap_eV": 3.44, "least_direct_gap_at": "zone-boundary point k = (0, 1, 0)", "numerical_error_eV": 0.06, "quasiparticle_weight_at_valence_top": 0.78, "quasiparticle_weight_at_conduction_bottom": 0.8, "gap_between_the_same_states_in_r²SCAN_eV": 2.22, "gap_between_the_same_states_with_bare_exchange_eV": 8.5, "band_gap_with_spin_orbit_eV": 3.31, "least_direct_gap_with_spin_orbit_eV": 3.42}, "structure": {"cell": {"a": 6.26, "b": 10.871, "c": 10.921}, "sites": [["Sr", "4a", 0, 0, 0.25], ["Ga", "8l", 0.0013, 0.2605, 0], ["Se", "8k", 0.25, 0.25, 0.1693], ["Se", "8l", 0.2352, 0.9189, 0]], "relaxed_in": "r²SCAN+rVV10", "starting_structure": "a calculated one from the Materials Project"}, "ground_state": {"method": "r²SCAN+rVV10", "program": "dft", "energy_above_hull_meV_per_atom": 5, "band_gap_eV": 2.18, "magnetic_order": "none"}, "notes_on_the_results": {"notes": ["G₀W₀ starts from r²SCAN without rVV10, whose gap on this structure is 2.22 eV.", "On 18 k-points, with the screening and the empty bands cut off at 100 eV, G₀W₀'s gap is an unconverged 3.23 eV. Extrapolating the mesh, from 4 and 18 points, changes that by +0.01 eV. Extrapolating the basis, by runs with harder PAW files and cutoffs of up to 260 eV on a coarser mesh, and by a remainder that is fitted to higher cutoffs in small cells, changes it by +0.11 eV. The numerical error is about ±0.06 eV, mostly from the basis.", "The remaining notes are on the crystal's structure and ground state.", "The crystal lies 5 meV per atom above another structure of this formula, one from OQMD in space group Fddd."]}, "run_times": {"this_property": ["G₀W₀@r²SCAN quasiparticle energies with their ground state, 3 runs (14 atoms): from 22 s (3 k-points, 944 bands, 100 eV screening cutoff) to 56 s (3 k-points, 1,024 bands, 105 eV screening cutoff) on 4 vCPUs (Intel Xeon), summing to 2.0 min.", "G₀W₀@r²SCAN quasiparticle energies with their ground state, 2 runs (14 atoms): 38 s (18 k-points, 944 bands, 100 eV screening cutoff) and 48 s (3 k-points, 1,904 bands, 165 eV screening cutoff) on 16 vCPUs (Intel Xeon).", "G₀W₀@r²SCAN quasiparticle energies with their ground state (14 atoms, 3 k-points, 3,654 bands, 260 eV screening cutoff): 63 s on 60 vCPUs (Intel Xeon).", "r²SCAN+rVV10 single point with band energies, 2 runs (14 atoms, 32 k-points): 19 s (bands at 1 k-point) and 22 s (bands at 6 k-points) on 4 vCPUs (Intel Xeon).", "r²SCAN single point, 2 runs (14 atoms): 13 s (32 k-points) and 24 s (108 k-points) on 4 vCPUs (AMD EPYC).", "r²SCAN single point with band energies (14 atoms, 32 k-points, bands at 57 k-points): 21 s on 16 vCPUs (AMD EPYC).", "r²SCAN single point with band energies (14 atoms, 32 k-points, bands at 15 k-points): 18 s on 4 vCPUs (AMD EPYC).", "r²SCAN+SOC single point with band energies (14 atoms, 32 k-points, with a search for the band edges over many further k-points): 22 s on 16 vCPUs (Intel Xeon).", "r²SCAN single point with band energies (14 atoms, 32 k-points, bands at 1 k-point): 18 s on 4 vCPUs (Intel Xeon).", "Together these used 1.9 vCPU-hours."]}}